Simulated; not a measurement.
{"formula": "SmRu2", "space_group": "P6_3/mmc", "property": "altermagnetism and spin splitting", "method": {"name": "r²SCAN", "program": "our DFT code", "known_error": "Its classing of a given order agreed with a second analysis for all 137 antiferromagnets in our tests, so it is as sure as the calculated order and structure."}, "notes": ["The class leaves out the moments of the 4f electrons that are held in the core, and so holds only while those have no order of their own.", "The remaining notes are on the crystal's structure and ground state.", "Sm is calculated as trivalent, with its 4f electrons held in the core, so their moment and levels are left out. Its PAW file is pslibrary's, regenerated with an added f projector that was set by agreement with VASP."], "caution": "The crystal's structure or ground state is in some doubt; see the notes after the results.", "values": {"is_altermagnet_without_4f_moments": false, "largest_spin_moment_within_a_sphere_without_4f_moments_μB": 0.4}, "structure": {"cell": {"a": 5.261, "c": 9.059}, "sites": [["Sm", "4f", "1/3", "2/3", 0.0668], ["Ru", "2a", 0, 0, 0], ["Ru", "6h", 0.8306, 0.6612, 0.25]], "relaxed_in": "r²SCAN", "starting_structure": "a calculated one from the Materials Project"}, "ground_state": {"method": "r²SCAN", "program": "our DFT code", "energy_above_hull_meV_per_atom": 0, "magnetic_order_without_4f_moments": "antiferromagnetic", "kind_of_order_is_decided_in_this_method": false}, "notes_on_the_results": {"notes": ["In the calculated order, spins are parallel out to 4.56 Å, and opposed in all of the Ru2–Ru2 pairs at 4.79 Å and in none at 5.26 Å. An element's sites are numbered as they come in the structure. The real crystal's pattern can be another.", "It isn't an altermagnet, since an inversion takes one spin's atoms to the other's, which makes the two spins' bands the same at every k-point. None of the orders that were searched is one.", "The remaining notes are on the crystal's structure and ground state.", "Learned potentials relaxed some other structures of this formula and put them higher, and DFT didn't calculate them, so one may still be lower.", "The magnetic order is undecided, since the lowest states are too close to rank with confidence. DFT often gives a metal weak moments, outside its 4f shells, that the real one lacks, so this one's may not be real.", "The ground state leaves out spin–orbit coupling, which is strong on Ru, and can change or remove the moments, and with them the order and any gap."]}}